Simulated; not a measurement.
{"formula": "LiAlSiO4·H2O", "space_group": "Pna2_1", "property": "spin–orbit splittings at the band edges", "method": {"name": "r²SCAN with spin–orbit coupling", "program": "dft", "known_error": "In our tests on 11 semiconductors with no atom heavier than tellurium, r²SCAN's split-off energies were typically 5% under the measured ones (in Carrier and Wei, arXiv:cond-mat/0403409), while its gaps are usually too narrow, and its spin splittings have had only one test against measurement (Sakano et al., arXiv:1205.3005)."}, "notes": ["The bands, and so the gap, were made self-consistent with spin–orbit coupling, with no atom moved.", "Coordinates of k are in the reciprocal axes of the conventional cell.", "The remaining notes are on the crystal's structure and ground state.", "The gap in r²SCAN is typically 20 to 30% too narrow, by our tests."], "values": {"r²SCAN_gap_without_the_coupling_eV": 5.54, "r²SCAN_gap_with_the_coupling_eV": 5.54, "valence_top_at": "zone-boundary point k = (0, 0.5, 0.5)", "conduction_bottom_at": "Γ", "valence_spin_splitting_meV": 0, "conduction_spin_splitting_meV": 0, "conduction_spin_splitting_coefficient_α_eV_Å": "under 0.05"}, "structure": {"cell": {"a": 10.466, "b": 8.123, "c": 4.961}, "sites": [["Li", "4a", 0.1908, 0.1859, 0], ["Al", "4a", 0.1548, 0.5853, 0.0062], ["H", "4a", 0.0188, 0.9529, 0.6235], ["H", "4a", 0.0254, 0.8307, 0.3738], ["Si", "4a", 0.1441, 0.3752, 0.5073], ["O", "4a", 0.0234, 0.0816, -0.0418], ["O", "4a", 0.0041, 0.6662, 0.0691], ["O", "4a", 0.1725, 0.399, 0.1866], ["O", "4a", 0.1839, 0.5449, 0.6639], ["O", "4a", 0.2306, 0.2247, 0.6223]], "relaxed_in": "r²SCAN", "starting_structure": "a calculated one from the Materials Project"}, "ground_state": {"method": "r²SCAN", "program": "dft", "energy_above_hull_meV_per_atom": 5, "magnetic_order": "none"}, "notes_on_the_results": {"notes": ["Without the coupling, neither edge is a threefold level that lies clear of the other bands, so no split-off energy is given.", "Spins at the valence edge: the band's two branches lie within 1 meV of each other. At the zone-boundary point k = (0, 0.5, 0.5) the level is fourfold, or nearly, so no one linear coefficient describes it.", "Spins at the conduction edge: the band's two branches lie within 1 meV of each other. Near Γ they have no splitting that is linear in k, or one with a coefficient under 0.05 eV Å."]}, "run_times": {"this_property": ["r²SCAN+SOC single point with band energies (40 atoms, 24 k-points, with a search for the band edges over many further k-points): 97 s on 16 vCPUs (AMD EPYC)."]}}